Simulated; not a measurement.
{"formula": "Na2GeS3", "space_group": "P2_1/c", "property": "infrared spectrum", "method": {"name": "r²SCAN, from the harmonic vibrations at Γ and the Born charges", "program": "dft", "known_error": "In our tests of r²SCAN on 200 measured infrared and Raman lines of 41 crystals, half of the frequencies were within 1.6% and nine in ten within 7%, soft ones worst, but no intensity was compared with a measurement."}, "notes": ["By symmetry, the optical modes are 18Ag + 18Bg, seen in Raman spectra alone; and 17Au + 16Bu, seen in infrared spectra alone.", "Only a few kinds of bond are examined in naming a mode's motion, so it may also stretch others.", "The lines are at their harmonic, transverse frequencies. Stability away from Γ wasn't calculated. Intensities are areas, averaged over directions and for a mole of the formula as it's written. A relative one has the largest as 100, and is null where symmetry forbids the line. Brackets give the direction of the field that is absorbed. Only the main shares of the kinetic energy are given.", "The remaining notes are on the crystal's structure and ground state.", "The gap in r²SCAN is typically 20 to 30% too narrow, by our tests."], "caution": "Some of these results are doubtful; see the notes after them.", "values": {"infrared_active_lines": 33, "strongest_line_cm-1": 393, "its_intensity_km_per_mol": 227, "total_intensity_km_per_mol": 1462, "highest_polar_longitudinal_frequency_cm-1": 453, "lines": [{"frequency_cm-1": 31, "symmetry": "Ag", "relative_intensity": null, "raman_active": true, "kinetic_energy": "S 51%, Ge 36%"}, {"frequency_cm-1": 35, "symmetry": "Au (∥ b)", "relative_intensity": 1, "raman_active": false, "kinetic_energy": "Na 44%, S 42%"}, {"frequency_cm-1": 41, "symmetry": "Ag", "relative_intensity": null, "raman_active": true, "kinetic_energy": "S 45%, Ge 40%, Na 15%"}, {"frequency_cm-1": 47, "symmetry": "Bg", "relative_intensity": null, "raman_active": true, "kinetic_energy": "Na 51%, S 38%"}, {"frequency_cm-1": 61, "symmetry": "Bg", "relative_intensity": null, "raman_active": true, "kinetic_energy": "S 45%, Ge 35%, Na 19%"}, {"frequency_cm-1": 75, "symmetry": "Bu (⊥ b)", "relative_intensity": 10, "raman_active": false, "kinetic_energy": "S 58%, Na 34%"}, {"frequency_cm-1": 76, "symmetry": "Au (∥ b)", "relative_intensity": 1, "raman_active": false, "kinetic_energy": "Na 62%, S 32%"}, {"frequency_cm-1": 88, "symmetry": "Au (∥ b)", "relative_intensity": 6, "raman_active": false, "kinetic_energy": "Na 49%, S 41%"}, {"frequency_cm-1": 89, "symmetry": "Ag", "relative_intensity": null, "raman_active": true, "kinetic_energy": "Na 59%, S 38%"}, {"frequency_cm-1": 95, "symmetry": "Bg", "relative_intensity": null, "raman_active": true, "kinetic_energy": "S 56%, Na 30%"}, {"frequency_cm-1": 96, "symmetry": "Bu (⊥ b)", "relative_intensity": 3, "raman_active": false, "kinetic_energy": "Na 61%, S 38%"}, {"frequency_cm-1": 98, "symmetry": "Bg", "relative_intensity": null, "raman_active": true, "kinetic_energy": "Na 64%, S 30%"}, {"frequency_cm-1": 99, "symmetry": "Ag", "relative_intensity": null, "raman_active": true, "kinetic_energy": "S 45%, Na 31%, Ge 24%"}, {"frequency_cm-1": 100, "symmetry": "Au (∥ b)", "relative_intensity": 0, "raman_active": false, "kinetic_energy": "Na 49%, S 42%"}, {"frequency_cm-1": 101, "symmetry": "Bu (⊥ b)", "relative_intensity": 7, "raman_active": false, "kinetic_energy": "Na 83%"}, {"frequency_cm-1": 105, "symmetry": "Ag", "relative_intensity": null, "raman_active": true, "kinetic_energy": "Na 85%"}, {"frequency_cm-1": 111, "symmetry": "Bu (⊥ b)", "relative_intensity": 10, "raman_active": false, "kinetic_energy": "Na 51%, S 29%, Ge 20%"}, {"frequency_cm-1": 112, "symmetry": "Ag", "relative_intensity": null, "raman_active": true, "kinetic_energy": "S 61%, Na 33%"}, {"frequency_cm-1": 118, "symmetry": "Bu (⊥ b)", "relative_intensity": 4, "raman_active": false, "kinetic_energy": "S 38%, Na 36%, Ge 25%"}, {"frequency_cm-1": 118, "symmetry": "Bg", "relative_intensity": null, "raman_active": true, "kinetic_energy": "Na 43%, S 32%, Ge 25%"}, {"frequency_cm-1": 120, "symmetry": "Ag", "relative_intensity": null, "raman_active": true, "kinetic_energy": "Na 68%, Ge 20%"}, {"frequency_cm-1": 120, "symmetry": "Au (∥ b)", "relative_intensity": 0, "raman_active": false, "kinetic_energy": "Na 53%, S 38%"}, {"frequency_cm-1": 130, "symmetry": "Bg", "relative_intensity": null, "raman_active": true, "kinetic_energy": "S 48%, Na 30%, Ge 22%"}, {"frequency_cm-1": 135, "symmetry": "Ag", "relative_intensity": null, "raman_active": true, "kinetic_energy": "Na 74%, S 16%"}, {"frequency_cm-1": 137, "symmetry": "Au (∥ b)", "relative_intensity": 0, "raman_active": false, "kinetic_energy": "Na 52%, Ge 24%, S 23%"}, {"frequency_cm-1": 137, "symmetry": "Bu (⊥ b)", "relative_intensity": 6, "raman_active": false, "kinetic_energy": "Na 67%, S 25%"}, {"frequency_cm-1": 139, "symmetry": "Bg", "relative_intensity": null, "raman_active": true, "kinetic_energy": "Na 80%, S 18%"}, {"frequency_cm-1": 142, "symmetry": "Bg", "relative_intensity": null, "raman_active": true, "kinetic_energy": "Na 64%, Ge 22%"}, {"frequency_cm-1": 142, "symmetry": "Au (∥ b)", "relative_intensity": 0, "raman_active": false, "kinetic_energy": "Na 56%, Ge 24%, S 20%"}, {"frequency_cm-1": 151, "symmetry": "Bg", "relative_intensity": null, "raman_active": true, "kinetic_energy": "Na 71%, S 25%"}, {"frequency_cm-1": 163, "symmetry": "Bu (⊥ b)", "relative_intensity": 9, "raman_active": false, "kinetic_energy": "S 49%, Na 41%"}, {"frequency_cm-1": 164, "symmetry": "Au (∥ b)", "relative_intensity": 1, "raman_active": false, "kinetic_energy": "Na 56%, S 37%"}, {"frequency_cm-1": 166, "symmetry": "Ag", "relative_intensity": null, "raman_active": true, "kinetic_energy": "Na 52%, S 45%"}, {"frequency_cm-1": 167, "symmetry": "Bu (⊥ b)", "relative_intensity": 2, "raman_active": false, "kinetic_energy": "S 48%, Na 45%"}, {"frequency_cm-1": 172, "symmetry": "Bg", "relative_intensity": null, "raman_active": true, "kinetic_energy": "Na 45%, S 43%"}, {"frequency_cm-1": 172, "symmetry": "Au (∥ b)", "relative_intensity": 0, "raman_active": false, "kinetic_energy": "S 57%, Na 25%, Ge 18%"}, {"frequency_cm-1": 173, "symmetry": "Ag", "relative_intensity": null, "raman_active": true, "kinetic_energy": "S 52%, Na 38%"}, {"frequency_cm-1": 174, "symmetry": "Au (∥ b)", "relative_intensity": 0, "raman_active": false, "kinetic_energy": "S 80%, Na 18%"}, {"frequency_cm-1": 179, "symmetry": "Bu (⊥ b)", "relative_intensity": 21, "raman_active": false, "kinetic_energy": "S 42%, Na 40%, Ge 18%"}, {"frequency_cm-1": 180, "symmetry": "Bg", "relative_intensity": null, "raman_active": true, "kinetic_energy": "S 78%, Na 20%"}, {"frequency_cm-1": 181, "symmetry": "Ag", "relative_intensity": null, "raman_active": true, "kinetic_energy": "Na 63%, S 29%"}, {"frequency_cm-1": 185, "symmetry": "Bg", "relative_intensity": null, "raman_active": true, "kinetic_energy": "S 54%, Na 28%, Ge 18%"}, {"frequency_cm-1": 189, "symmetry": "Bu (⊥ b)", "relative_intensity": 83, "raman_active": false, "kinetic_energy": "S 51%, Ge 28%, Na 21%"}, {"frequency_cm-1": 189, "symmetry": "Ag", "relative_intensity": null, "raman_active": true, "kinetic_energy": "S 56%, Ge 22%, Na 22%"}, {"frequency_cm-1": 190, "symmetry": "Au (∥ b)", "relative_intensity": 45, "raman_active": false, "kinetic_energy": "Na 65%, S 28%"}, {"frequency_cm-1": 197, "symmetry": "Bu (⊥ b)", "relative_intensity": 35, "raman_active": false, "kinetic_energy": "S 57%, Na 40%"}, {"frequency_cm-1": 203, "symmetry": "Ag", "relative_intensity": null, "raman_active": true, "kinetic_energy": "S 63%, Na 29%"}, {"frequency_cm-1": 210, "symmetry": "Au (∥ b)", "relative_intensity": 22, "raman_active": false, "kinetic_energy": "S 45%, Ge 34%, Na 21%"}, {"frequency_cm-1": 215, "symmetry": "Bg", "relative_intensity": null, "raman_active": true, "kinetic_energy": "S 40%, Ge 33%, Na 27%"}, {"frequency_cm-1": 217, "symmetry": "Au (∥ b)", "relative_intensity": 20, "raman_active": false, "kinetic_energy": "S 62%, Na 25%"}, {"frequency_cm-1": 222, "symmetry": "Ag", "relative_intensity": null, "raman_active": true, "kinetic_energy": "S 72%, Na 17%"}, {"frequency_cm-1": 231, "symmetry": "Bg", "relative_intensity": null, "raman_active": true, "kinetic_energy": "S 70%, Na 27%"}, {"frequency_cm-1": 237, "symmetry": "Bu (⊥ b)", "relative_intensity": 13, "raman_active": false, "kinetic_energy": "S 60%, Na 33%"}, {"frequency_cm-1": 318, "symmetry": "Ag", "relative_intensity": null, "raman_active": true, "kinetic_energy": "S 79%, Ge 20%", "motion": "stretches Ge–S"}, {"frequency_cm-1": 319, "symmetry": "Bu (⊥ b)", "relative_intensity": 50, "raman_active": false, "kinetic_energy": "S 77%, Ge 20%", "motion": "stretches Ge–S"}, {"frequency_cm-1": 362, "symmetry": "Ag", "relative_intensity": null, "raman_active": true, "kinetic_energy": "S 89%", "motion": "stretches Ge–S"}, {"frequency_cm-1": 363, "symmetry": "Bu (⊥ b)", "relative_intensity": 53, "raman_active": false, "kinetic_energy": "S 89%", "motion": "stretches Ge–S"}, {"frequency_cm-1": 365, "symmetry": "Bg", "relative_intensity": null, "raman_active": true, "kinetic_energy": "S 81%, Ge 18%", "motion": "stretches Ge–S"}, {"frequency_cm-1": 366, "symmetry": "Au (∥ b)", "relative_intensity": 5, "raman_active": false, "kinetic_energy": "S 79%, Ge 21%", "motion": "stretches Ge–S"}, {"frequency_cm-1": 382, "symmetry": "Au (∥ b)", "relative_intensity": 7, "raman_active": false, "kinetic_energy": "S 97%", "motion": "stretches Ge–S"}, {"frequency_cm-1": 382, "symmetry": "Bg", "relative_intensity": null, "raman_active": true, "kinetic_energy": "S 100%", "motion": "stretches Ge–S"}, {"frequency_cm-1": 393, "symmetry": "Au (∥ b)", "relative_intensity": 100, "raman_active": false, "kinetic_energy": "S 69%, Ge 30%", "motion": "stretches Ge–S"}, {"frequency_cm-1": 408, "symmetry": "Bu (⊥ b)", "relative_intensity": 59, "raman_active": false, "kinetic_energy": "S 71%, Ge 29%", "motion": "stretches Ge–S"}, {"frequency_cm-1": 410, "symmetry": "Ag", "relative_intensity": null, "raman_active": true, "kinetic_energy": "S 72%, Ge 27%", "motion": "stretches Ge–S"}, {"frequency_cm-1": 414, "symmetry": "Bg", "relative_intensity": null, "raman_active": true, "kinetic_energy": "S 66%, Ge 33%", "motion": "stretches Ge–S"}, {"frequency_cm-1": 418, "symmetry": "Au (∥ b)", "relative_intensity": 11, "raman_active": false, "kinetic_energy": "S 63%, Ge 37%", "motion": "stretches Ge–S"}, {"frequency_cm-1": 423, "symmetry": "Ag", "relative_intensity": null, "raman_active": true, "kinetic_energy": "S 63%, Ge 36%", "motion": "stretches Ge–S"}, {"frequency_cm-1": 428, "symmetry": "Bu (⊥ b)", "relative_intensity": 58, "raman_active": false, "kinetic_energy": "S 66%, Ge 34%", "motion": "stretches Ge–S"}, {"frequency_cm-1": 429, "symmetry": "Bg", "relative_intensity": null, "raman_active": true, "kinetic_energy": "S 61%, Ge 38%", "motion": "stretches Ge–S"}]}, "structure": {"cell": {"a": 6.878, "b": 15.345, "c": 5.821, "beta": 113.61}, "sites": [["Na", "4e", 0.0499, 0.1671, 0.0155], ["Na", "4e", 0.2804, 0.5312, 0.1645], ["Ge", "4e", 0.4503, 0.1708, 0.6468], ["S", "4e", 0.115, 0.1435, 0.5485], ["S", "4e", 0.326, 0.5671, 0.6717], ["S", "4e", 0.4805, 0.6925, 0.1996]], "relaxed_in": "r²SCAN", "starting_structure": "a calculated one from the Materials Project"}, "ground_state": {"method": "r²SCAN", "program": "dft", "energy_above_hull_meV_per_atom": 0, "magnetic_order": "none"}, "notes_on_the_results": {"notes": ["The second strongest line, at 189 cm⁻¹, is 83% as strong as the strongest, so a small error could make them change places.", "The Born charges, as means over directions and each element's atoms, are 1.15 for Na, 2.65 for Ge and −1.65 for S. A line's dipole needn't follow from the mean Born charges, since their principal values run from 0.87 to 1.50 for Na and from −2.55 to −0.92 for S.", "The remaining notes are on the crystal's structure and ground state.", "Learned potentials relaxed some other structures of this formula and put them higher, and DFT didn't calculate them, so one may still be lower."]}, "run_times": {"this_property": ["r²SCAN DFPT Γ-point phonons, permittivity and Born charges with their ground state (24 atoms, 20 k-points, further k-points of its own for the field's response): 99 s on 16 vCPUs (Intel Xeon)."]}}